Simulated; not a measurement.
{"formula": "Sc5Co2Pt", "space_group": "I4/mcm", "property": "magnetocrystalline anisotropy and orbital moments", "method": {"name": "r²SCAN with spin–orbit coupling, in the projected form, by second variation, summed by tetrahedra, without the spins' canting", "program": "dft", "known_error": "On 20 ferromagnetic metals in our tests, given their measured structures and orders, it had the measured easy direction for 16 and the anisotropy constant within a factor of two for 10, but another order can reverse its sign. r²SCAN has no unique form for spins that can tilt. On 60 random magnets with small cells, in the DFT code but with smearing, older PAW data and coarser k-meshes, the spin–orbit part in its multicollinear form, which we trust less, differed from the projected form's by a median of 21%, and had the other sign for 6."}, "notes": ["With so heavy an element, second variation can be a third off a self-consistent result.", "The anisotropy is for 0 K, and includes the dipolar energy. We haven't tested the orbital moments against measurements.", "An element's sites are numbered as they come in the structure.", "The remaining notes are on the crystal's structure and ground state.", "r²SCAN puts the magnetic metals Cr, Fe and Co too low in energy beside many of their compounds, so one that has been made can seem unstable, most of all where that element is among its competing phases."], "caution": "The crystal's structure or ground state is in some doubt; see the notes after the results.", "structure": {"cell": {"a": 6.643, "c": 13.511}, "sites": [["Sc", "4c", 0, 0, 0], ["Sc", "16l", 0.1782, 0.6782, 0.1418], ["Co", "8h", 0.3844, 0.8844, 0], ["Pt", "4a", 0, 0, 0.25]], "relaxed_in": "r²SCAN", "starting_structure": "a calculated one from the Alexandria database"}, "values": {"anisotropy_constant_MJ_per_m3": -2.49, "anisotropy_energy_meV_per_magnetic_atom": -1.2, "easy_plane_at_right_angles_to": "c", "direction_is_clear_of_the_k_point_error": true, "orbital_moments_μB": {"spins along c": {"Sc1": -0.003, "Sc2": -0.001, "Co": 0.032}, "spins along [110]": {"Sc1": -0.004, "Sc2": 0.003, "Co": 0.028}}}, "ground_state": {"method": "r²SCAN", "program": "dft", "energy_above_hull_meV_per_atom": 48, "magnetic_order": "ferrimagnetic", "kind_of_order_is_decided_in_this_method": false}, "notes_on_the_results": {"notes": ["Spin–orbit coupling is added to the collinear state by second variation. In r²SCAN the spin moments within atomic spheres are Sc1 0.18, Sc2 0.14, Co −0.69 μB.", "The spins lie in the plane at right angles to c. Along c they cost 1.16 meV per magnetic atom more, so K = −2.49 MJ/m³, to within about 0.06 from the k-points and how they are summed.", "In meV per magnetic atom, the energy along [110] less that along c is made of −1.10 from spin–orbit coupling in second variation with smearing, −0.05 from removing the smearing and +0.00 from the dipolar fields between the atoms (without a sample's shape). Half the change in each element's spin–orbit energy is Sc +0.03, Co +0.05, Pt −0.93. That splits what two elements cause together equally between them, and would add up to the first part if second order were exact.", "Orbital moments are means over a site's atoms, projected on orthogonalised (Löwdin) atomic orbitals, in second variation, and positive where parallel to the atom's spin.", "The dipolar part is summed over the spin density of the run without spin–orbit coupling. It leaves out each atom's field on itself, taking an atom to be all the points that lie nearest to it.", "In its projected form, r²SCAN sees the spin density only along the direction that is being tested, so a tilt of the spins away from that direction has no exchange field. Symmetry lets the spins cant when they lie along some of these directions. The projected form leaves out the energy of that canting, which can exceed the whole anisotropy, and reverse its sign.", "The finest k-mesh has 1,176 points. The directions' energies are summed on it by tetrahedra, which have no smearing but converge more slowly with the k-mesh. The density, the spin and orbital moments and the elements' shares have a Gaussian smearing of 0.1 eV. The PAW data and the cutoff, of 627 eV, are the defaults of the DFT code.", "The remaining notes are on the crystal's structure and ground state.", "The magnetic order is undecided, since the lowest states are too close to rank with confidence. DFT often gives a metal weak moments that the real one lacks, so this one's may not be real."]}, "run_times": {"this_property": ["r²SCAN single point (16 atoms, 147 k-points, spin-polarised): 98 s on 4 vCPUs (Intel Xeon).", "NumPy and SciPy, dipolar sum over the spin density: 18 s on 4 vCPUs (Intel Xeon).", "r²SCAN single point with force-theorem magnetic anisotropy, continued from the converged state (16 atoms, 147 k-points, 1,176-point k-mesh for the non-self-consistent bands, spin-polarised): 7.5 min on 4 vCPUs (Intel Xeon).", "Together these used 38 vCPU-minutes."]}}